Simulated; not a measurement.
{"formula": "NaSr3SbO6", "space_group": "R-3c", "property": "surface energy and band edges", "of": {"face": "(1 1 -2 0)", "termination": "2 Sr, with 2 O at 0.09 Å beneath it as cut"}, "method": {"name": "r²SCAN on a slab, with HSE06 for the band edges that are marked so", "program": "dft", "known_error": "In our tests on ten faces, ionisation energies were on average 0.4 eV off in HSE06 and 0.8 in r²SCAN, and up to 1.1 and 1.7 too low (MgO), and seven faces' affinities 0.3 and 0.4 eV off on average, and up to 0.9 and 1.2; the surface energy is untested."}, "notes": ["The band edges are the crystal's own, and leave out the face's states in the gap.", "The cut breaks 24.5 Sr–O (2.52 to 2.89 Å) bonds per nm², for the two new faces together.", "The slab is bare and stoichiometric. A learned potential (PET-OMat) chose its cut and starting positions, from which r²SCAN relaxed it, with its middle held. A reconstruction may have been missed.", "The values leave out spin–orbit coupling.", "The remaining notes are on the crystal's structure and ground state.", "The gap in r²SCAN is typically 20 to 30% too narrow, by our tests."], "caution": "Some of these results are doubtful; see the notes after them.", "structure": {"cell": {"a": 9.777, "c": 11.587}, "sites": [["Na", "6a", 0, 0, 0.25], ["Sr", "18e", 0.3511, 0, 0.25], ["Sb", "6b", 0, 0, 0], ["O", "36f", 0.0249, 0.179, 0.4002]], "relaxed_in": "r²SCAN", "starting_structure": "a calculated one from the Materials Project", "slab": {"atoms": 110, "thickness_A": 24.4, "surface_cell": {"a": 6.84, "b": 9.57, "gamma": 91.8}}}, "values": {"surface_energy_J_per_m2": 1.02, "ionisation_energy_eV": 4.11, "electron_affinity_eV": 0.31, "ionisation_energy_hse06_eV": 4.83, "electron_affinity_hse06_eV": 0.02, "gap_at_face_eV": 3.07, "filled_surface_states_above_valence_top_eV": 0.17, "empty_surface_states_below_conduction_bottom_eV": 0.57, "tensile_surface_stress_averaged_over_directions_N_per_m": 0.7, "outer_atoms_move_out_from_slab_middle_A": {"Sr": -0.21}}, "ground_state": {"method": "r²SCAN", "program": "dft", "energy_above_hull_meV_per_atom": 0, "magnetic_order": "none"}, "notes_on_the_results": {"notes": ["The lowest of the face's empty states lies only 0.88 eV under the vacuum level, and so may reach well outside the face."]}, "run_times": {"this_property": ["The learned potential PET-OMat, first guess at the structure, which DFT may not use (22 atoms): 6 s on 4 vCPUs (Intel Xeon).", "The learned potential PET-OMat, screening and relaxations of candidate slabs, 3 runs (at most 128 atoms): from 78 s (1 face) to 6.0 min (12 faces) on 16 vCPUs (AMD EPYC), summing to 10 min.", "r²SCAN relaxation in a fixed cell, 6 runs (cell with vacuum): from 20 s (66 atoms, 6 k-points, 5 steps) to 81 s (132 atoms, 4 k-points, 5 steps) on 16 vCPUs (AMD EPYC), summing to 5.1 min.", "r²SCAN single point, 13 runs: from 15 s (66 atoms, 4 k-points, cell with vacuum) to 3.2 min (66 atoms, 64 k-points, cell with vacuum) on 16 vCPUs, summing to 11 min.", "r²SCAN single point, 3 runs (22 atoms): from 16 s (36 k-points) to 21 s (54 k-points) on 4 vCPUs (AMD EPYC), summing to 58 s.", "r²SCAN single point with band energies, 3 runs (9 k-points, cell with vacuum): from 98 s (110 atoms, bands at 17 k-points) to 3.5 min (132 atoms, bands at 12 k-points) on 16 vCPUs (AMD EPYC), summing to 7.2 min.", "r²SCAN single point with band energies (22 atoms, 3×3×3 k-mesh, bands at 1 k-point): 8 s on 4 vCPUs (AMD EPYC).", "HSE06 single point with band energies (22 atoms, 3×3×3 k-mesh, bands at 2 k-points): 27 s on 16 vCPUs (AMD EPYC).", "HSE06 single point, 3 runs (4 k-points, cell with vacuum): from 83 s (66 atoms) to 3.0 min (88 atoms) on 16 vCPUs (AMD EPYC), summing to 6.4 min.", "Together these used 11 vCPU-hours.", "These runs were for 4 cuts of its faces together."]}}